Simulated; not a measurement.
{"formula": "In2O3", "space_group": "Ia-3", "property": "band gap", "method": {"name": "HSE06, without phonons or spin–orbit coupling, but for the values that name the coupling", "program": "dft", "known_error": "In our tests on 31 oxides and halides of Zn, Cd, Ga, In, Ge, Sn or Sb, HSE06's gap was nearly always narrower than the measured one, by 0.55 eV on average."}, "structure": {"cell": {"a": 10.158}, "sites": [["In", "8a", 0, 0, 0], ["In", "24d", 0.2839, 0, 0.25], ["O", "48e", 0.0954, 0.1401, 0.6321]], "relaxed_in": "r²SCAN", "starting_structure": "a measured one from the Crystallography Open Database"}, "values": {"band_gap_eV": 2.6, "gap_type": "direct", "valence_top_at": "Γ", "conduction_bottom_at": "Γ", "least_direct_gap_eV": 2.6, "band_gap_with_spin_orbit_eV": 2.59}, "measured": ["The measured band gap is 2.7 ± 0.1 eV, a direct gap, at an unstated temperature, by photoemission, on a single crystal, taken here to be of the form with space group Ia-3 (quoted by Nikolaenko et al., arXiv:1407.6471, 2014).", "The measured optical gap is about 3.7 eV, the onset of strong absorption, above a weak onset, at an unstated temperature, taken here to be of the form with space group Ia-3 (quoted by Peelaers et al., arXiv:1907.13573, 2019).", "A measured gap includes the effects of vibrations and of spin–orbit coupling, which usually narrow it, and an optical one is lower again by the exciton's binding. Where the gap is indirect, a value that isn't said to be direct or indirect may be the lowest direct gap.", "A measured optical gap includes the effect of vibrations, which usually narrow it, by as much as 1 eV in the widest gaps. The exciton's binding lowers it too, and only some calculations include that. It can lie above a calculated one where the gap is indirect or forbidden, or where it is read from a Tauc plot, which depends on the kind of transition that is assumed.", "Measured: band gap 2.8 eV (cubic, direct).", "Measured: band gap 2.8 eV (cubic).", "Measured: band gap 2.89 eV.", "Measured: band gap 2.61 eV.", "Measured: band gap 2.7 eV (cubic bixbyite, single crystal, photoemission)."], "ground_state": {"method": "r²SCAN", "program": "dft", "energy_above_hull_meV_per_atom": 0, "band_gap_eV": 1.66, "magnetic_order": "none"}, "notes_on_the_results": {"notes": ["The gap with spin–orbit coupling is HSE06's, less the 0.01 eV that the coupling takes from the gap in r²SCAN on this structure."]}, "run_times": {"this_property": ["HSE06 single point with band energies (40 atoms, 3×3×3 k-mesh, bands at 1 k-point): 1.7 min on 32 vCPUs (AMD EPYC).", "r²SCAN+SOC single point with band energies (40 atoms, 3×3×3 k-mesh, with a search for the band edges): 10 min on 16 vCPUs (AMD EPYC).", "Together these used 3.7 vCPU-hours.", "Of these, the runs added for a study of the band edges with spin–orbit coupling used 2.8 vCPU-hours."]}}